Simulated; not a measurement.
{"formula": "Hf2ZrNi4Bi4", "space_group": "I-42m", "property": "band gap", "method": {"name": "HSE06, without phonons or spin–orbit coupling, but for the values that name the coupling", "program": "dft", "known_error": "In our tests on eight compounds of Cr, Fe, Co or Ni without moments, HSE06's gap was always wider than the measured one, by 0.5 to 2.3 eV, about as much as it lay above plain r²SCAN's."}, "notes": ["HSE06's band edges were sought on its k-mesh, at points where the ground state's bands lie at or near their edges, and where its own levels pointed to a narrower gap. So a place that symmetry doesn't fix is usually taken from those bands, and is only rough.", "The change that spin–orbit coupling makes to the gap is from HSE06 made self-consistent with it.", "Coordinates of k are in the reciprocal axes of the conventional cell."], "values": {"band_gap_eV": 0.67, "gap_type": "indirect", "valence_top_at": "zone-boundary point k = (0.5, 0.5, 0)", "conduction_bottom_at": "zone-boundary point k = (0, 0, 1)", "least_direct_gap_eV": 1.17, "least_direct_gap_at": "near k = (0.13, 0.13, 0)", "band_gap_with_spin_orbit_eV": 0.62, "least_direct_gap_with_spin_orbit_eV": 1.08}, "structure": {"cell": {"a": 6.191, "c": 12.17}, "sites": [["Hf", "4d", 0, 0.5, 0.25], ["Zr", "2a", 0, 0, 0], ["Ni", "8i", 0.2347, 0.2347, 0.1311], ["Bi", "4c", 0, 0.5, 0], ["Bi", "4e", 0, 0, 0.2686]], "relaxed_in": "r²SCAN", "starting_structure": "a calculated one from the Open Quantum Materials Database"}, "ground_state": {"method": "r²SCAN", "program": "dft", "energy_above_hull_meV_per_atom": 0, "band_gap_eV": 0.64, "band_gap_with_spin_orbit_eV": 0.6, "magnetic_order": "none"}, "run_times": {"this_property": ["HSE06 single point with band energies, 2 runs (11 atoms): 14 s (16 k-points, bands at 1 k-point) and 44 s (75 k-points, bands at 7 k-points) on 16 vCPUs (AMD EPYC).", "HSE06+SOC single point with band energies (11 atoms, 16 k-points, bands at 1 k-point): 59 s on 32 vCPUs (AMD EPYC).", "Together these used 47 vCPU-minutes."]}}